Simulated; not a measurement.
{"molecule": "Ta(NEt)Cl3", "what": "The cross section and rate for the ionisation of trichloro(ethylimido)tantalum by electrons, with its polarisability, in the gas", "formula": "C2H5Cl3NTa", "ligands": {"NEt": "ethylimido"}, "about": "Each species is calculated as one molecule in vacuum, in its lowest form found. Molecules are chosen to fill series, and some have never been made.", "series": ["The ions of TaCl3X (X doubly bound), in the gas", "The ions of Ta(NEt)X3, in the gas"], "method": {"structure": "The lowest form found of the neutral, a singlet, from starts that the learned potential OrbMol-v2 proposed. It was relaxed in ωB97X-D3(BJ), in PySCF.", "cross_section": "The binary-encounter-Bethe (BEB) model of Kim and Rudd (Phys. Rev. A 50, 3954), a formula with no fitted constant, on the binding and kinetic energies of Hartree–Fock orbitals from PySCF 2.15.1. Those are in def2-TZVP. The level with the largest share (98%) of the orbital that ωB97X-D3(BJ)'s ion lacks is moved to ωB97M-V's vertical ionisation energy, as is any that lies above that, and the others keep Hartree–Fock's energies, which are often too deep. The rates depend strongly on those levels, so they're rougher than the peak. It's the total over all the ions that a collision gives, but leaves out excitation followed by autoionisation. Orbitals of like energies are listed together. Atoms beyond Ne have that basis uncontracted, and SBKJC core potentials, after Huo and Kim (Chem. Phys. Lett. 319, 576). Ionisation from those cores is left out.", "on_G₀W₀'s_levels": "The same sum, on ωB97X-D3(BJ)'s orbitals in that basis, with their binding energies from PySCF's G₀W₀ (density-fitted, by analytic continuation), and with no level moved. Each estimates a band of the photoelectron spectrum, without spin–orbit coupling, though beyond about 20 eV a real band often breaks up into satellites. Levels that DFT puts deeper than 40 eV only keep DFT's energies, and are marked so. A level's make-up is Löwdin's, in the free atoms' orbitals.", "dipole_and_polarisability": "ωB97M-V without its VV10 term, in PySCF, with all electrons in x2c-TZVPPall and diffuse functions. The polarisability is the electronic part alone, from the dipole in small static fields."}, "checks_against_measurements": ["On 1 measured peak cross section of a transition metal's compound, BEB on Hartree–Fock's levels is off by 0.30 Å² (2.0%), but that is too few to judge. BEB on G₀W₀'s levels is off by 9.7%.", "The rates, and the cross sections away from the peak, aren't checked.", "On 23 measured first photoelectron bands of transition metals' compounds (mostly closed shells), G₀W₀ is off by a mean of 0.25 eV (2.6%) and at most 0.7 eV, which passes the limit of 5% that was set beforehand. Their deeper levels aren't checked.", "On 16 measured polarisabilities (of hydrides, halides, three metallocenes and OsO4), ωB97M-V is off by a mean of 0.31 Å³ (3.6%), which passes the limit of 6% that was set beforehand, as do its trends. It had no case like this one, so this counts as unchecked."], "vertical_ionisation_energy_eV": {"ωB97M-V": 9.76, "PBE0-D3(BJ)": 9.57, "r²SCAN-D4": 9.4, "B2GP-PLYP-D3(BJ)": 9.97, "CCSD(T)": 10.02}, "Hartree–Fock_orbitals_[binding_eV,kinetic_eV,electrons]": [[10.9, 38.0, 4, "moved to the ionisation energy"], [12.7, 23.7, 2], [13.3, 23.4, 6], [13.9, 23.3, 4], [14.5, 27.7, 4], [14.6, 29.1, 4], [15.2, 24.6, 2], [15.6, 35.5, 2], [17.2, 36.7, 2], [17.5, 25.4, 2], [22.5, 40.5, 2], [26.6, 42.6, 2], [29.6, 15.9, 6], [31.3, 46.7, 2], [51.9, 46.1, 6], [90.7, 35.9, 2], [306.2, 435.9, 4], [423.8, 602.0, 2]], "BEB_cross_section_Å²": {"10 eV": 0.0574, "12 eV": 0.575, "15 eV": 2.14, "20 eV": 6.9, "30 eV": 13.4, "50 eV": 18.8, "70 eV": 19.9, "100 eV": 19.4, "200 eV": 15.3, "500 eV": 8.95, "1000 eV": 5.41}, "its_peak": {"eV": 74, "Å²": 19.9}, "BEB_rate_coefficient_for_Maxwellian_electrons_m³_per_s": {"kT = 2 eV": {"value": 3.7e-16, "with_the_methods'_highest_and_lowest_ionisation_energies": [3.3e-16, 4.4e-16]}, "kT = 3 eV": {"value": 3.3e-15, "with_the_methods'_highest_and_lowest_ionisation_energies": [3.1e-15, 3.7e-15]}, "kT = 5 eV": {"value": 2.4e-14, "with_the_methods'_highest_and_lowest_ionisation_energies": [2.3e-14, 2.5e-14]}, "kT = 10 eV": {"value": 1.3e-13, "with_the_methods'_highest_and_lowest_ionisation_energies": [1.3e-13, 1.4e-13]}}, "on_G₀W₀'s_levels": {"G₀W₀_levels_[binding_eV,kinetic_eV,electrons,make-up]": [[10.1, 38.9, 4, "46% N 2p, 26% Cl 3p"], [11.8, 24.0, 2, "100% Cl 3p"], [12.3, 23.9, 6, "88% Cl 3p"], [12.9, 24.3, 4, "64% Cl 3p"], [13.5, 27.7, 6, "57% Cl 3p"], [13.6, 32.0, 2, "46% C 2p, 33% H 1s"], [14.0, 24.7, 2, "80% Cl 3p"], [14.2, 36.5, 2, "51% C 2p, 23% N 2p"], [15.6, 37.0, 2, "39% C 2p, 29% N 2p"], [16.2, 25.9, 2, "59% C 2p, 25% H 1s"], [19.9, 41.5, 2, "27% H 1s, 25% C 2s"], [23.2, 43.5, 2, "37% C 2s, 23% H 1s"], [24.8, 16.0, 6, "89% Cl 3s"], [26.7, 46.8, 2, "34% N 2s, 33% C 2s"], [46.7, 46.0, 6, "97% Ta 5p", "DFT's"], [81.0, 36.4, 2, "97% Ta 5s", "DFT's"], [280.2, 435.5, 4, "99% C 1s", "DFT's"], [392.5, 601.3, 2, "100% N 1s", "DFT's"]], "BEB_cross_section_Å²": {"12 eV": 0.452, "15 eV": 3.03, "20 eV": 8.48, "30 eV": 15.8, "50 eV": 21.4, "70 eV": 22.4, "100 eV": 21.6, "200 eV": 16.9, "500 eV": 9.81, "1000 eV": 5.91}, "its_peak": {"eV": 71, "Å²": 22.4}, "BEB_rate_coefficient_for_Maxwellian_electrons_m³_per_s": {"kT = 2 eV": 4.3e-16, "kT = 3 eV": 4.1e-15, "kT = 5 eV": 2.9e-14, "kT = 10 eV": 1.6e-13}, "agreement": "Its first level, at 10.12 eV, is 3% above ωB97M-V's vertical ionisation energy without its spin–orbit shift. Its peak is 13% above that on Hartree–Fock's levels, and its rate at kT = 3 eV is 22% above theirs."}, "in_ωB97M-V": {"dipole_moment_D": 2.06, "mean_polarisability_Å³": 17.4}, "atoms_in_ωB97X-D3(BJ)_Å": "Ta 0.000 0.000 0.000; C 0.766 -2.617 -2.871; C -0.164 -1.409 -2.835; N -0.112 -0.749 -1.563; H 0.484 -3.340 -2.104; H 0.716 -3.105 -3.847; H 1.798 -2.310 -2.688; H -1.198 -1.716 -3.025; H 0.112 -0.689 -3.613; Cl 1.579 -1.165 1.190; Cl 0.634 2.181 -0.333; Cl -2.074 -0.147 0.973", "run_times": ["ωB97X-D3(BJ) relaxations of a neutral species, with its vibrations, and its single points in four functionals and with spin–orbit coupling, and its ions at that structure, its Hartree–Fock orbitals and its dipole in small fields, in PySCF (12 atoms): 1,931 s on 8 vCPUs (AMD EPYC).", "ωB97X-D3(BJ) single points of a neutral and its cation, with the neutral's Hartree–Fock orbitals and G0W0 levels, in PySCF (12 atoms): 88 s on 8 vCPUs (AMD EPYC)."]}